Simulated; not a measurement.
{"formula": "Zr3Ni2RuGa3", "space_group": "P-62m", "property": "electric field gradients and quadrupole couplings", "method": {"name": "r²SCAN", "program": "our DFT code", "known_error": "In our tests on 74 crystals, 83 quadrupole couplings of various elements lay typically 10% from the measured ones, and within 25% four times in five, though small ones can be far off."}, "notes": ["The gradients are for atoms at rest. Vzz is the tensor's principal value of largest size. A coupling is the size of eQVzz/h, for the isotope's tabulated quadrupole moment Q (Stone, IAEA, INDC(NDS)-0833, 2021).", "The gradient at Ni is less sure than the known error says. In our repeats of gradients over 0.3 × 10²¹ V/m² that passed our other checks, our DFT code's and VASP's sizes differed by over a quarter at 17 of 48 sites of Ni and 12 of 44 of Ir, against 4% of all others."], "caution": "Some of these results are doubtful; see the notes after them.", "structure": {"cell": {"a": 7.1, "c": 3.298}, "sites": [["Zr", "3f", 0.3927, 0, 0], ["Ni", "2d", "1/3", "2/3", 0.5], ["Ru", "1a", 0, 0, 0], ["Ga", "3g", 0.7174, 0, 0.5]], "relaxed_in": "r²SCAN", "starting_structure": "a calculated one from the Open Quantum Materials Database"}, "values": {"sites": {"Zr": {"Vzz_1e21_V_per_m2": 1.41, "asymmetry": 0.46, "isotope": "91Zr", "quadrupole_coupling_size_MHz": 6.01, "highest_NQR_line_MHz": 1.74}, "Ni": {"Vzz_1e21_V_per_m2": 5.95, "asymmetry": 0.0, "isotope": "61Ni", "quadrupole_coupling_size_MHz": 23.3, "highest_NQR_line_MHz": 11.7}, "Ru": {"Vzz_1e21_V_per_m2": 18.6, "asymmetry": 0.0, "isotope": "101Ru", "quadrupole_coupling_size_MHz": 207, "highest_NQR_line_MHz": 62.2}, "Ga": {"Vzz_1e21_V_per_m2": 4.81, "asymmetry": 0.43, "Vzz_axis": "along c", "isotope": "69Ga", "quadrupole_coupling_size_MHz": 19.9, "highest_NQR_line_MHz": 10.2}}}, "ground_state": {"method": "r²SCAN", "program": "our DFT code", "energy_above_hull_meV_per_atom": 36, "magnetic_order": "none"}, "notes_on_the_results": {"notes": ["By Löwdin's projections, Ga's p orbital along the axis of Vzz holds 0.77 electrons, and the two across it 0.90 each on average. These counts move charge from anions to cations, so they compare only between sites with like neighbours, and to about 0.03 electron. In our tests an imbalance of under 0.2 electron followed the gradient poorly.", "At Zr, Ni and Ru, a coarser mesh of k-points may change the gradient by up to a quarter, or by 0.04 × 10²¹ V/m² where it is small."]}, "run_times": {"this_property": ["Our DFT code, r²SCAN single point with electric field gradients (9 atoms, 3,600 k-points): 28 s on 16 vCPUs (AMD EPYC).", "Our DFT code, r²SCAN single point with electric field gradients (9 atoms, 1,539 k-points): 45 s on 4 vCPUs (AMD EPYC).", "Our DFT code, r²SCAN single point (9 atoms, 735 k-points): 36 s on 4 vCPUs (AMD EPYC).", "Together these used 13 vCPU-minutes."]}}